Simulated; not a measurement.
{"formula": "PbZrO3", "space_group": "P4mm", "property": "Seebeck coefficient against doping and temperature", "of": {"carriers": "holes"}, "method": {"name": "Boltzmann equation at a constant relaxation time, on HSE06's bands with spin–orbit coupling, as our own script fitted them to its levels and r²SCAN's", "program": "The DFT code and BoltzTraP2 26.3.1", "known_error": "In our only tests with gaps over 1 eV in r²SCAN, on three oxides and TiCoSb, whose gaps reach 2.2 eV, it fell short of all 14 measured coefficients, typically by a third."}, "notes": ["BoltzTraP2 interpolated the bands from 192 k-points that symmetry leaves distinct, and misses further points near the edges by about 1 meV.", "Each mass is that of one parabolic band with as many holes and the same conductivity or Seebeck coefficient.", "The values without an axis are for grains of all orientations side by side.", "While one sign of carrier conducts, the coefficient depends on how the relaxation time changes with energy, and not on its length. The second set of values has scattering in proportion to the density of states, which in doped crystals missed measurements by more, nearly always falling short, and sometimes had the wrong sign.", "Doping only moves the Fermi level in the static crystal's bands, which is crude at 10²¹ per cm³. Phonon drag and polarons are left out, and whether the crystal can be so doped or so heated isn't calculated.", "The remaining notes are on the crystal's structure and ground state.", "The gap in r²SCAN is typically 20 to 30% too narrow, by our tests.", "With spin–orbit coupling a gap in r²SCAN is usually too narrow, so it needn't be nearer the real one than the gap without."], "caution": "Some of these results are doubtful; see the notes after them.", "values": {"net_doping_per_cm3": [1e+18, 1e+19, 1e+20, 1e+21], "seebeck_coefficient_microvolt_per_K": {"300 K": [499, 302, 125, 33], "600 K": [588, 391, 202, 69], "900 K": [647, 449, 257, 108]}, "seebeck_coefficient_with_scattering_by_density_of_states_microvolt_per_K": {"300 K": [452, 257, 87, 9], "600 K": [535, 338, 151, 20], "900 K": [585, 387, 195, 36]}, "seebeck_coefficient_by_axis_microvolt_per_K": {"a": {"300 K": [499, 303, 125, 33], "600 K": [588, 391, 202, 68], "900 K": [646, 448, 256, 106]}, "c": {"300 K": [496, 301, 126, 35], "600 K": [590, 392, 204, 74], "900 K": [652, 454, 262, 118]}}, "conductivity_over_relaxation_time_1e18_per_ohm_m_s": {"300 K": [0.046, 0.46, 4.5, 35], "600 K": [0.043, 0.43, 4.2, 34], "900 K": [0.04, 0.4, 3.9, 32]}, "conductivity_over_relaxation_time_by_axis_1e18_per_ohm_m_s": {"a": {"300 K": [0.056, 0.56, 5.5, 43], "600 K": [0.053, 0.53, 5.2, 41], "900 K": [0.049, 0.49, 4.7, 38]}, "c": {"300 K": [0.025, 0.25, 2.4, 20], "600 K": [0.024, 0.24, 2.3, 19], "900 K": [0.022, 0.22, 2.1, 18]}}, "fermi_level_below_the_valence_band_top_eV": {"300 K": [-0.09, -0.02, 0.06, 0.3], "600 K": [-0.23, -0.11, 0.03, 0.29], "900 K": [-0.39, -0.21, -0.02, 0.26]}, "conductivity_mass_in_electron_masses": {"300 K": [0.62, 0.61, 0.63, 0.8], "600 K": [0.65, 0.65, 0.67, 0.83], "900 K": [0.71, 0.71, 0.73, 0.89]}, "seebeck_mass_in_electron_masses": {"300 K": [1.0, 1.0, 1.0, 1.1], "600 K": [1.0, 1.0, 1.1, 1.2], "900 K": [1.1, 1.1, 1.1, 1.3]}, "highest_power_factor_over_relaxation_time_1e10_W_per_m_K2_s": {"300 K": 7.1, "600 K": 19, "900 K": 37}, "doping_at_that_power_factor_per_cm3": {"300 K": 9e+19, "600 K": 3e+20, "900 K": 1e+21}, "seebeck_coefficient_at_that_power_factor_microvolt_per_K": {"300 K": 135, "600 K": 137, "900 K": 108}, "gap_of_these_bands_eV": 2.91}, "structure": {"cell": {"a": 4.134, "c": 4.281}, "sites": [["Pb", "1a", 0, 0, 0], ["Zr", "1b", 0.5, 0.5, 0.4279], ["O", "1b", 0.5, 0.5, 0.8878], ["O", "2c", 0.5, 0, 0.3483]], "relaxed_in": "r²SCAN", "starting_structure": "a calculated one from the Open Quantum Materials Database"}, "ground_state": {"method": "r²SCAN", "program": "dft", "energy_above_hull_meV_per_atom": 48, "magnetic_order": "none"}, "notes_on_the_results": {"notes": ["The bands are r²SCAN's, corrected by a fit to HSE06's own levels at 64 k-points. Near the edges the fit misses a point that is left out of it by about 3 meV, on average.", "The bands have a gap of 2.91 eV, against a gap of 2.32 eV in r²SCAN with spin–orbit coupling.", "Within 0.3 eV of their top, the valence bands have maxima at X (2 valleys). Valleys with a barrier of under 15 meV between them count as one.", "The highest power factor is sought among the dopings of 10¹⁷ to 10²¹ per cm³ that give the coefficient the carriers' own sign, and leave the Fermi level within 0.5 eV of the gap. At 900 K it is still rising at one of those limits.", "The remaining notes are on the crystal's structure and ground state.", "Another structure of this formula, a measured one (COD 2003071) in space group Pbam, lies 14 meV per atom below the crystal."]}, "run_times": {"this_property": ["r²SCAN+SOC single point with band energies, 5 runs (5 atoms, 128 k-points): from 7 s (bands at 3 k-points) to 18 s (bands at 62 k-points) on 4 vCPUs (AMD EPYC), summing to 62 s.", "r²SCAN+SOC single point with band energies (5 atoms, 128 k-points, bands at 104 k-points): 10 s on 16 vCPUs (AMD EPYC).", "Gaussian-process model of a hybrid's correction to the bands, 3 runs: 1 to 2 s each on 4 vCPUs, summing to 4 s.", "HSE06+SOC single point with band energies, 2 runs (5 atoms, 5×5×5 k-mesh, light settings): 35 s (bands at 26 k-points) and 43 s (bands at 20 k-points) on 16 vCPUs (AMD EPYC).", "BoltzTraP2, band interpolation and Boltzmann transport (5 atoms, 8 bands, 192 irreducible k-points): 17 s on 4 vCPUs (Intel Xeon).", "BoltzTraP2, band interpolation and search for valleys (5 atoms, 8 bands, 192 irreducible k-points): 14 s on 4 vCPUs (Intel Xeon).", "Together these used 30 vCPU-minutes."]}}